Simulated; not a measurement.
{"series": "recombinative desorption, as the site's atoms change (reaction: H* + H* → H₂(g); crystal: Si; face: (001)-2×1 with rebonded SB steps; cover of the other sites: H; site: the two atoms of the upper terrace's last dimer)", "what_changes": "the site's atoms", "about": "These values are gathered from the members' own records, and the series may have further members that aren't given here. A pair of members is compared in the methods that have both. The methods disagree on it if two put it in opposite orders, each by more than any stated margin, and it's otherwise too close to tell if one is within that margin. Signs are counted likewise. A percentage is null where the mean size is within the margin. Agreement between methods doesn't show that they're right.", "quantities": [{"quantity": "the barrier from the lowest earlier minimum on the surface to the saddle, in eV", "methods_and_checks": ["Plane-wave PAW DFT on slabs in the DFT code, with no zero-point terms. A learned potential proposed the structures, r²SCAN+rVV10 converged them, and any other method is a single point on those. This sort of step missed our check against measurements. Against 6 measured barriers to the desorption of H₂ from Si, Ge and diamond, and of HCl and HBr from Ge, with zero-point terms added and the lowest of our mechanisms for each, r²SCAN+rVV10 was off by 0.33 eV on average (15% of their mean size), and too high in 4. On the same structures the error was 0.34 eV (15%) in HSE06-D3(BJ), 0.43 eV (19%) in rev-vdW-DF2, 0.49 eV (21%) in RPBE. Of 8 differences over 0.3 eV between those cases, r²SCAN+rVV10 had the right sign in 8, and was off by 0.63 eV (39%) on average. Most of the references rest on desorption peaks with an assumed prefactor, and are uncertain by about 15%. The largest misses, on diamond, are each for one mechanism. RPBE has no dispersion term, so can put a state that dispersion binds, as it does a large adsorbed molecule, far too high. The methods' agreement is therefore also counted without it. A value “on a cluster” is a hybrid's on the slab, corrected to the named method on a cluster that is cut from it, and so isn't independent of that hybrid's."], "members": [{"member": "at the two atoms of the upper terrace's last dimer (Ge–H and Ge–H)", "r²SCAN+rVV10": 2.08, "CCSD(T) on a cluster": 2.34, "HSE06-D3(BJ)": 2.12, "rev-vdW-DF2": 1.79, "RPBE": 1.83, "ωB97M-V on a cluster": 2.44}, {"member": "at the two atoms of the upper terrace's last dimer (Si–H and Ge–H)", "r²SCAN+rVV10": 2.21, "CCSD(T) on a cluster": 2.43, "HSE06-D3(BJ)": 2.21, "rev-vdW-DF2": 1.99, "RPBE": 2.01, "ωB97M-V on a cluster": 2.44}, {"member": "at the two atoms of the upper terrace's last dimer (Si–H and Si–H)", "note": "Its own record lists a doubt. In one of its states a bare dimer is flat, and the methods disagree on what that costs.", "r²SCAN+rVV10": 2.61, "CCSD(T) on a cluster": 2.81, "HSE06-D3(BJ)": 2.58, "rev-vdW-DF2": 2.42, "RPBE": 2.44, "ωB97M-V on a cluster": 2.8}], "agreement": {"margin": 0.03, "all methods but CCSD(T) on a cluster and RPBE and ωB97M-V on a cluster": {"on_each_member's_sign": {"agree": 3, "disagree": 0}, "on_each_pair's_order": {"agree": 3, "disagree": 0}}, "all methods": {"on_each_member's_sign": {"agree": 3, "disagree": 0}, "on_each_pair's_order": {"agree": 2, "disagree": 0, "too_close_to_tell": 1}}, "HSE06-D3(BJ) against r²SCAN+rVV10": {"on_each_member's_sign": {"agree": 3, "disagree": 0}, "on_each_pair's_order": {"agree": 3, "disagree": 0}, "mean_difference": 0.00333, "mean_absolute_difference_as_percent_of_the_mean_size": 1.0, "mean_absolute_difference_in_changes_between_members_as_percent_of_their_mean_size": 13.2}, "rev-vdW-DF2 against r²SCAN+rVV10": {"on_each_member's_sign": {"agree": 3, "disagree": 0}, "on_each_pair's_order": {"agree": 3, "disagree": 0}, "mean_difference": -0.233, "mean_absolute_difference_as_percent_of_the_mean_size": 10.1, "mean_absolute_difference_in_changes_between_members_as_percent_of_their_mean_size": 18.9}, "CCSD(T) on a cluster against r²SCAN+rVV10": {"on_each_member's_sign": {"agree": 3, "disagree": 0}, "on_each_pair's_order": {"agree": 3, "disagree": 0}, "mean_difference": 0.227, "mean_absolute_difference_as_percent_of_the_mean_size": 9.9, "mean_absolute_difference_in_changes_between_members_as_percent_of_their_mean_size": 11.3}, "RPBE against r²SCAN+rVV10": {"on_each_member's_sign": {"agree": 3, "disagree": 0}, "on_each_pair's_order": {"agree": 3, "disagree": 0}, "mean_difference": -0.207, "mean_absolute_difference_as_percent_of_the_mean_size": 9.0, "mean_absolute_difference_in_changes_between_members_as_percent_of_their_mean_size": 15.1}, "ωB97M-V on a cluster against r²SCAN+rVV10": {"on_each_member's_sign": {"agree": 3, "disagree": 0}, "on_each_pair's_order": {"agree": 2, "disagree": 0, "too_close_to_tell": 1}, "mean_difference": 0.26, "mean_absolute_difference_as_percent_of_the_mean_size": 11.3, "mean_absolute_difference_in_changes_between_members_as_percent_of_their_mean_size": 32.1}}}, {"quantity": "the largest rise on the whole way from the reactants to the products, any desorption included, in eV", "methods_and_checks": ["Plane-wave PAW DFT on slabs in the DFT code, with no zero-point terms. A learned potential proposed the structures, r²SCAN+rVV10 converged them, and any other method is a single point on those. This sort of step missed our check against measurements. Against 6 measured barriers to the desorption of H₂ from Si, Ge and diamond, and of HCl and HBr from Ge, with zero-point terms added and the lowest of our mechanisms for each, r²SCAN+rVV10 was off by 0.33 eV on average (15% of their mean size), and too high in 4. On the same structures the error was 0.34 eV (15%) in HSE06-D3(BJ), 0.43 eV (19%) in rev-vdW-DF2, 0.49 eV (21%) in RPBE. Of 8 differences over 0.3 eV between those cases, r²SCAN+rVV10 had the right sign in 8, and was off by 0.63 eV (39%) on average. Most of the references rest on desorption peaks with an assumed prefactor, and are uncertain by about 15%. The largest misses, on diamond, are each for one mechanism. RPBE has no dispersion term, so can put a state that dispersion binds, as it does a large adsorbed molecule, far too high. The methods' agreement is therefore also counted without it. A value “on a cluster” is a hybrid's on the slab, corrected to the named method on a cluster that is cut from it, and so isn't independent of that hybrid's."], "members": [{"member": "at the two atoms of the upper terrace's last dimer (Ge–H and Ge–H)", "r²SCAN+rVV10": 2.08, "CCSD(T) on a cluster": 2.34, "HSE06-D3(BJ)": 2.12, "rev-vdW-DF2": 1.79, "RPBE": 1.83, "ωB97M-V on a cluster": 2.44}, {"member": "at the two atoms of the upper terrace's last dimer (Si–H and Ge–H)", "r²SCAN+rVV10": 2.21, "CCSD(T) on a cluster": 2.43, "HSE06-D3(BJ)": 2.21, "rev-vdW-DF2": 1.99, "RPBE": 2.01, "ωB97M-V on a cluster": 2.44}, {"member": "at the two atoms of the upper terrace's last dimer (Si–H and Si–H)", "note": "Its own record lists a doubt. In one of its states a bare dimer is flat, and the methods disagree on what that costs.", "r²SCAN+rVV10": 2.61, "CCSD(T) on a cluster": 2.81, "HSE06-D3(BJ)": 2.58, "rev-vdW-DF2": 2.42, "RPBE": 2.44, "ωB97M-V on a cluster": 2.8}], "agreement": {"margin": 0.03, "all methods but CCSD(T) on a cluster and RPBE and ωB97M-V on a cluster": {"on_each_member's_sign": {"agree": 3, "disagree": 0}, "on_each_pair's_order": {"agree": 3, "disagree": 0}}, "all methods": {"on_each_member's_sign": {"agree": 3, "disagree": 0}, "on_each_pair's_order": {"agree": 2, "disagree": 0, "too_close_to_tell": 1}}, "HSE06-D3(BJ) against r²SCAN+rVV10": {"on_each_member's_sign": {"agree": 3, "disagree": 0}, "on_each_pair's_order": {"agree": 3, "disagree": 0}, "mean_difference": 0.00333, "mean_absolute_difference_as_percent_of_the_mean_size": 1.0, "mean_absolute_difference_in_changes_between_members_as_percent_of_their_mean_size": 13.2}, "rev-vdW-DF2 against r²SCAN+rVV10": {"on_each_member's_sign": {"agree": 3, "disagree": 0}, "on_each_pair's_order": {"agree": 3, "disagree": 0}, "mean_difference": -0.233, "mean_absolute_difference_as_percent_of_the_mean_size": 10.1, "mean_absolute_difference_in_changes_between_members_as_percent_of_their_mean_size": 18.9}, "CCSD(T) on a cluster against r²SCAN+rVV10": {"on_each_member's_sign": {"agree": 3, "disagree": 0}, "on_each_pair's_order": {"agree": 3, "disagree": 0}, "mean_difference": 0.227, "mean_absolute_difference_as_percent_of_the_mean_size": 9.9, "mean_absolute_difference_in_changes_between_members_as_percent_of_their_mean_size": 11.3}, "RPBE against r²SCAN+rVV10": {"on_each_member's_sign": {"agree": 3, "disagree": 0}, "on_each_pair's_order": {"agree": 3, "disagree": 0}, "mean_difference": -0.207, "mean_absolute_difference_as_percent_of_the_mean_size": 9.0, "mean_absolute_difference_in_changes_between_members_as_percent_of_their_mean_size": 15.1}, "ωB97M-V on a cluster against r²SCAN+rVV10": {"on_each_member's_sign": {"agree": 3, "disagree": 0}, "on_each_pair's_order": {"agree": 2, "disagree": 0, "too_close_to_tell": 1}, "mean_difference": 0.26, "mean_absolute_difference_as_percent_of_the_mean_size": 11.3, "mean_absolute_difference_in_changes_between_members_as_percent_of_their_mean_size": 32.1}}}, {"quantity": "the reaction energy, in eV", "methods_and_checks": ["Plane-wave PAW DFT on slabs in the DFT code, with no zero-point terms. A learned potential proposed the structures, r²SCAN+rVV10 converged them, and any other method is a single point on those. This sort of step missed our check against measurements. Against 6 measured barriers to the desorption of H₂ from Si, Ge and diamond, and of HCl and HBr from Ge, with zero-point terms added and the lowest of our mechanisms for each, r²SCAN+rVV10 was off by 0.33 eV on average (15% of their mean size), and too high in 4. On the same structures the error was 0.34 eV (15%) in HSE06-D3(BJ), 0.43 eV (19%) in rev-vdW-DF2, 0.49 eV (21%) in RPBE. Of 8 differences over 0.3 eV between those cases, r²SCAN+rVV10 had the right sign in 8, and was off by 0.63 eV (39%) on average. Most of the references rest on desorption peaks with an assumed prefactor, and are uncertain by about 15%. The largest misses, on diamond, are each for one mechanism. RPBE has no dispersion term, so can put a state that dispersion binds, as it does a large adsorbed molecule, far too high. The methods' agreement is therefore also counted without it. A value “on a cluster” is a hybrid's on the slab, corrected to the named method on a cluster that is cut from it, and so isn't independent of that hybrid's."], "members": [{"member": "at the two atoms of the upper terrace's last dimer (Ge–H and Ge–H)", "r²SCAN+rVV10": 1.48, "CCSD(T) on a cluster": 1.46, "HSE06-D3(BJ)": 1.48, "rev-vdW-DF2": 1.11, "RPBE": 1.0, "ωB97M-V on a cluster": 1.61}, {"member": "at the two atoms of the upper terrace's last dimer (Si–H and Ge–H)", "r²SCAN+rVV10": 1.8, "CCSD(T) on a cluster": 1.79, "HSE06-D3(BJ)": 1.8, "rev-vdW-DF2": 1.48, "RPBE": 1.38, "ωB97M-V on a cluster": 1.93}, {"member": "at the two atoms of the upper terrace's last dimer (Si–H and Si–H)", "note": "Its own record lists a doubt. In one of its states a bare dimer is flat, and the methods disagree on what that costs.", "r²SCAN+rVV10": 2.09, "HSE06-D3(BJ)": 2.09, "rev-vdW-DF2": 1.89, "RPBE": 1.83}], "agreement": {"margin": 0.03, "all methods but CCSD(T) on a cluster and RPBE and ωB97M-V on a cluster": {"on_each_member's_sign": {"agree": 3, "disagree": 0}, "on_each_pair's_order": {"agree": 3, "disagree": 0}}, "all methods": {"on_each_member's_sign": {"agree": 3, "disagree": 0}, "on_each_pair's_order": {"agree": 3, "disagree": 0}}, "HSE06-D3(BJ) against r²SCAN+rVV10": {"on_each_member's_sign": {"agree": 3, "disagree": 0}, "on_each_pair's_order": {"agree": 3, "disagree": 0}, "mean_difference": 0.0, "mean_absolute_difference_as_percent_of_the_mean_size": 0.0, "mean_absolute_difference_in_changes_between_members_as_percent_of_their_mean_size": 0.0}, "rev-vdW-DF2 against r²SCAN+rVV10": {"on_each_member's_sign": {"agree": 3, "disagree": 0}, "on_each_pair's_order": {"agree": 3, "disagree": 0}, "mean_difference": -0.297, "mean_absolute_difference_as_percent_of_the_mean_size": 16.6, "mean_absolute_difference_in_changes_between_members_as_percent_of_their_mean_size": 27.9}, "RPBE against r²SCAN+rVV10": {"on_each_member's_sign": {"agree": 3, "disagree": 0}, "on_each_pair's_order": {"agree": 3, "disagree": 0}, "mean_difference": -0.387, "mean_absolute_difference_as_percent_of_the_mean_size": 21.6, "mean_absolute_difference_in_changes_between_members_as_percent_of_their_mean_size": 36.1}, "CCSD(T) on a cluster against r²SCAN+rVV10": {"on_each_member's_sign": {"agree": 2, "disagree": 0}, "on_each_pair's_order": {"agree": 1, "disagree": 0}, "mean_difference": -0.015, "mean_absolute_difference_as_percent_of_the_mean_size": 0.9, "mean_absolute_difference_in_changes_between_members_as_percent_of_their_mean_size": 3.1}, "ωB97M-V on a cluster against r²SCAN+rVV10": {"on_each_member's_sign": {"agree": 2, "disagree": 0}, "on_each_pair's_order": {"agree": 1, "disagree": 0}, "mean_difference": 0.13, "mean_absolute_difference_as_percent_of_the_mean_size": 7.9, "mean_absolute_difference_in_changes_between_members_as_percent_of_their_mean_size": 0.0}}}]}